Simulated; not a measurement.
{"formula": "Y4In3Ga", "space_group": "Pmm2", "property": "magnetic moments under pressure", "method": {"name": "r²SCAN, from cells of slightly less and more volume with the shape and atoms relaxed, at 0 K", "program": "dft", "known_error": "In our tests of r²SCAN on three strongly magnetic metals, the net moment's fall with pressure was within 12% of the measured one in two of them, but three times too small in YFe₂, and in 29 crystals whose d ln m/d ln V was 1 or more, another meta-GGA found no magnetic order in half, and typically differed by a factor of two in the rest."}, "caution": "The crystal's structure or ground state is in some doubt; see the notes after the results.", "structure": {"cell": {"a": 4.286, "b": 4.492, "c": 11.31}, "sites": [["Y", "1a", 0, 0, 0], ["Y", "1b", 0, 0.5, 0.4952], ["Y", "1c", 0.5, 0, 0.2675], ["Y", "1d", 0.5, 0.5, 0.7823], ["In", "1a", 0, 0, 0.7201], ["In", "1b", 0, 0.5, 0.2106], ["In", "1c", 0.5, 0, 0.5511], ["Ga", "1d", 0.5, 0.5, 0.0536]], "relaxed_in": "r²SCAN", "starting_structure": "a guess, made by putting other elements into another crystal's structure, and relaxing or resizing it with learned potentials"}, "values": {"log_moment_slope_with_log_volume": -0.53, "hydrostatic_bulk_modulus_GPa": 63.4}, "ground_state": {"method": "r²SCAN", "program": "dft", "energy_above_hull_meV_per_atom": 17, "magnetic_order": "ferromagnetic"}, "notes_on_the_results": {"notes": ["With 2% less and more volume (steps of 0.02 in ln V), and the shape and atoms relaxed, in the same magnetic order, the pressure changes by +1.32 and −1.22 GPa, which is a bulk modulus of 63.4 GPa. Each 1% of volume changes a by 0.31%, b by 0.40% and c by 0.28%.", "The integral of the spin density's size, which is 0.14 μB per atom, changes by +1.00% when squeezed and by −1.11% when stretched, so d ln m/d ln V is −0.53. The net moment changes by +0.010 and −0.011 μB per formula unit.", "The remaining notes are on the crystal's structure and ground state.", "Learned potentials relaxed some other structures of this formula and put them higher, and DFT didn't calculate them, so one may still be lower.", "DFT often gives a metal weak moments that the real one lacks, so this one's may not be real."]}, "run_times": {"this_property": ["r²SCAN relaxation in a fixed cell, 8 runs (8 atoms, 384 k-points, spin-polarised): from 23 s (2 steps) to 2.3 min (3 steps) on 16 vCPUs, summing to 10 min."]}}